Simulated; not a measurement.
{"formula": "C11H22N2S4", "space_group": "P2_1", "property": "Bader charges", "method": {"name": "r²SCAN+rVV10, with Bader's analysis of the density", "program": "our DFT code", "known_error": "In our tests on over 100 crystals, our DFT code's and VASP's mean charges of an element differed by 0.01 e in the median, and by about 0.3 e at most, in perchlorates, where our DFT code's match a calculation with all the electrons."}, "notes": ["Sites are numbered by element in the order of the structure's list, and are given only where an element's atoms differ by 0.05 e or more.", "A Bader charge is not an oxidation state: in a salt it's usually smaller, and in an alloy it also counts how the atoms share the space.", "Our own script averages the atoms' charges, and gives any maximum of the density on a bond between two like atoms of a non-metal or metalloid to those atoms.", "The remaining notes are on the crystal's structure and ground state.", "In a crystal of molecules, the gap in r²SCAN+rVV10 was typically 35 to 45% narrower than by G₀W₀ in our tests."], "structure": {"cell": {"a": 9.356, "b": 7.345, "c": 11.011, "beta": 99.22}, "sites": [["C", "2a", 0.0492, 0, 0.0693], ["C", "2a", 0.092, 0.7245, 0.5655], ["C", "2a", 0.1688, 0.8351, 0.3446], ["C", "2a", 0.1954, 0.943, 0.1396], ["C", "2a", 0.2465, 0.153, 0.3167], ["C", "2a", 0.2662, 0.57, 0.7654], ["C", "2a", 0.3306, 0.2429, 0.7765], ["C", "2a", 0.3385, 0.4214, 0.0496], ["C", "2a", 0.4092, 0.1759, 0.352], ["C", "2a", 0.4251, 0.4519, 0.946], ["C", "2a", 0.4514, 0.2033, 0.703], ["H", "2a", 0.0025, 0.6877, 0.4937], ["H", "2a", 0.0354, 0.4128, 0.9048], ["H", "2a", 0.0233, 0.1411, 0.0886], ["H", "2a", 0.0485, 0.987, 0.9703], ["H", "2a", 0.0547, 0.7898, 0.6437], ["H", "2a", 0.1923, 0.1853, 0.3945], ["H", "2a", 0.2157, 0.7999, 0.1229], ["H", "2a", 0.2043, 0.2474, 0.2429], ["H", "2a", 0.2239, 0.218, 0.7224], ["H", "2a", 0.2573, 0.5276, 0.0507], ["H", "2a", 0.2831, 0.023, 0.1117], ["H", "2a", 0.2821, 0.2908, 0.0382], ["H", "2a", 0.3388, 0.1521, 0.856], ["H", "2a", 0.4105, 0.4203, 0.1379], ["H", "2a", 0.4331, 0.3157, 0.3824], ["H", "2a", 0.4533, 0.0848, 0.4269], ["H", "2a", 0.445, 0.061, 0.6744], ["H", "2a", 0.4417, 0.2885, 0.621], ["H", "2a", 0.4652, 0.1499, 0.2741], ["H", "2a", 0.4709, 0.5888, 0.9505], ["H", "2a", 0.4422, 0.7264, 0.2422], ["H", "2a", 0.5141, 0.3543, 0.9518], ["N", "2a", 0.2039, 0.9693, 0.2725], ["N", "2a", 0.3364, 0.4292, 0.825], ["S", "2a", 0.1056, 0.6317, 0.293], ["S", "2a", 0.1787, 0.5138, 0.615], ["S", "2a", 0.2003, 0.8922, 0.504], ["S", "2a", 0.2645, 0.7802, 0.8238]], "relaxed_in": "r²SCAN+rVV10", "starting_structure": "a measured one from the Crystallography Open Database"}, "values": {"mean_charges_e": {"C": 0.12, "H": 0.04, "N": -1.25, "S": 0.07}, "charges_of_unlike_sites_e": {"C1": -0.03, "C2": -0.23, "C3": 0.14, "C4": 0.35, "C5": 0.34, "C6": 0.13, "C7": 0.34, "C8": -0.02, "C9": -0.02, "C10": 0.35, "C11": -0.02, "H1": 0.13, "H2": 0.03, "H3": 0.02, "H4": 0.04, "H5": 0.13, "H6": 0.05, "H7": 0.06, "H8": 0.04, "H9": 0.07, "H10": 0.04, "H11": 0.01, "H12": 0.0, "H13": 0.03, "H14": 0.03, "H15": 0.03, "H16": 0.02, "H17": 0.03, "H18": 0.02, "H19": 0.02, "H20": 0.04, "H21": 0.02, "H22": 0.04, "S1": 0.01, "S2": 0.15, "S3": 0.12, "S4": 0.0}, "mean_basin_volumes_Å3": {"C": 8.9, "H": 6.4, "N": 10.6, "S": 28.0}}, "ground_state": {"method": "r²SCAN+rVV10", "program": "our DFT code", "energy_above_hull_meV_per_atom": 116, "magnetic_order": "none"}, "notes_on_the_results": {"notes": ["The remaining notes are on the crystal's structure and ground state.", "Its volume ends 7% smaller than in the measured structure from which it began. The calculation leaves out thermal and zero-point expansion."]}, "run_times": {"this_property": ["Our DFT code, r²SCAN+rVV10 single point with Bader charges (78 atoms, 60 k-points): 53 s on 16 vCPUs (Intel Xeon)."]}}